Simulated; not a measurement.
{"formula": "Zn2SnGeN4", "space_group": "Pmn2_1", "property": "surface energy and band edges", "of": {"face": "(1 1 0)", "termination": "Sn, with N at 0.09 Å beneath it as cut"}, "method": {"name": "r²SCAN on a slab, with HSE06 for the band edges that are marked so", "program": "dft", "known_error": "In our tests on ten faces, ionisation energies were on average 0.4 eV off in HSE06 and 0.8 in r²SCAN, and up to 1.1 and 1.7 too low (MgO), and seven faces' affinities 0.3 and 0.4 eV off on average, and up to 0.9 and 1.2; the surface energy is untested."}, "notes": ["The band edges are the crystal's own, and leave out the face's states in the gap.", "The cut breaks 8.7 Zn–N (2.03 to 2.05 Å) and 4.3 Sn–N (2.07 Å) bonds per nm², for the two new faces together.", "The slab is bare and stoichiometric. A learned potential (PET-OMat) chose its cut and starting positions, from which r²SCAN relaxed it, with its middle held. A reconstruction may have been missed.", "The values leave out spin–orbit coupling."], "structure": {"cell": {"a": 6.487, "b": 5.702, "c": 5.335}, "sites": [["Zn", "4b", 0.2492, 0.166, 0], ["Sn", "2a", 0, 0.3411, 0.5004], ["Ge", "2a", 0, 0.672, 0.0017], ["N", "2a", 0, 0.3608, 0.8885], ["N", "2a", 0, 0.6741, 0.3506], ["N", "4b", 0.2339, 0.8284, 0.8833]], "relaxed_in": "r²SCAN", "starting_structure": "a calculated one from the Alexandria database", "slab": {"atoms": 80, "thickness_A": 21.4, "surface_cell": {"a": 5.33, "b": 8.64, "gamma": 90.0}}}, "values": {"surface_energy_J_per_m2": 1.65, "ionisation_energy_eV": 5.12, "electron_affinity_eV": 4.09, "ionisation_energy_hse06_eV": 5.53, "electron_affinity_hse06_eV": 3.6, "gap_at_face_eV": 0.69, "filled_surface_states_above_valence_top_eV": 0.15, "empty_surface_states_below_conduction_bottom_eV": 0.19, "tensile_surface_stress_averaged_over_directions_N_per_m": -0.5, "outer_atoms_move_out_from_slab_middle_A": {"Sn": -0.19}}, "ground_state": {"method": "r²SCAN", "program": "dft", "energy_above_hull_meV_per_atom": 11, "magnetic_order": "none"}, "notes_on_the_results": {"notes": ["Another cut of this face gives 1.61 J/m².", "The remaining notes are on the crystal's structure and ground state.", "At its size, the gap in r²SCAN is typically 20 to 40% too narrow, by our tests, and can be under half the real one."]}, "run_times": {"this_property": ["The learned potential PET-OMat, first guess at the structure, which DFT may not use (16 atoms): 11 s on 4 vCPUs (AMD EPYC).", "The learned potential PET-OMat, screening and relaxations of candidate slabs, 3 runs (at most 128 atoms): from 87 s (1 face) to 7.8 min (13 faces) on 16 vCPUs, summing to 11 min.", "r²SCAN relaxation in a fixed cell, 8 runs (cell with vacuum): from 16 s (32 atoms, 9 k-points, 4 steps) to 2.0 min (96 atoms, 10 k-points, 5 steps) on 16 vCPUs (AMD EPYC), summing to 5.8 min.", "r²SCAN single point, 8 runs: from 14 s (16 atoms, 72 k-points) to 48 s (48 atoms, 6 k-points, cell with vacuum) on 4 vCPUs (AMD EPYC), summing to 4.3 min.", "r²SCAN single point, 8 runs (cell with vacuum): from 25 s (48 atoms, 12 k-points) to 89 s (96 atoms, 12 k-points) on 16 vCPUs (AMD EPYC), summing to 6.8 min.", "r²SCAN single point with band energies, 4 runs (cell with vacuum): from 48 s (48 atoms, 16 k-points, bands at 22 k-points) to 2.9 min (80 atoms, 24 k-points, bands at 22 k-points) on 16 vCPUs (AMD EPYC), summing to 8.6 min.", "r²SCAN single point with band energies, 2 runs (16 atoms, bands at 1 k-point): 11 s (36 k-points) and 18 s (5×5×5 k-mesh) on 4 vCPUs (AMD EPYC).", "HSE06 single point with band energies (16 atoms, 5×5×5 k-mesh, bands at 1 k-point): 54 s on 16 vCPUs (AMD EPYC).", "HSE06 single point, 4 runs (6 k-points, cell with vacuum): from 4.5 min (32 atoms) to 3.4 h (64 atoms) on 16 vCPUs (AMD EPYC), summing to 3.9 h.", "Together these used 71 vCPU-hours.", "These runs were for 4 cuts of its faces together."]}}